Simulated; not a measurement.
{"formula": "C15H18N2O2S", "space_group": "P-1", "property": "relaxed structure and formation energy", "method": {"name": "r²SCAN+rVV10", "program": "dft", "known_error": "On molecular and organic crystals with hydrogen in our tests, none with a Hubbard U, it put 14 formation energies 0.1 eV per atom below their measured enthalpies, and made volumes 5% too small, on average. Its competing phases and elements may have used any of our builds. Put on one zero, their energies agreed within 0.13 meV per atom in nine of ten, but about one magnetic run in fifty ended in another state."}, "notes": ["The hull is built from a list of measured and predicted phases of these elements, in the same method. Most of those were relaxed by a learned potential and then loosely by DFT, which in a few left the potential's cell as it was.", "The formation energy leaves out zero-point energy, which matters with so much hydrogen, and in our tests those of compounds rich in N–H bonds lay 0.06 to 0.19 eV per atom below their measured enthalpies.", "The cohesive energy is relative to free atoms, and not to free molecules.", "An organic compound can lie far above the hull and still keep, since its bonds change only over high barriers.", "The groups are judged by their atoms' distances, and leave out bonds to metals.", "A label such as C1 counts that element's sites, in the structure's order.", "The formation energy is relative to graphite, H₂ molecules, O₂ molecules, N₂ molecules and orthorhombic S₈.", "Our list of phases has no other structure of this formula, so none was compared.", "In a crystal of molecules, the gap in r²SCAN+rVV10 was typically 35 to 45% narrower than by G₀W₀ in our tests."], "values": {"formation_energy_eV_per_atom": -0.158, "energy_above_hull_meV_per_atom": 171, "cohesive_energy_eV_per_atom": 4.79, "band_gap_eV": 3.16, "gap_is_direct": false, "least_direct_gap_eV": 3.18, "density_g_per_cm3": 1.45, "volume_Å3_per_atom": 8.77, "magnetic_order": "none", "covalent_groups_of_non_metals_per_formula_unit": {"C15H18N2O2S": 1}, "dimensions_of_bonding": 0, "is_polar": false, "nearest_neighbours_Å": {"H–N": 1.03, "C–H": 1.08, "C–N": 1.33, "C–C": 1.37, "O–S": 1.45}, "neighbours": {"C1, C9, C12, C13 and C15": "1 H at 1.08 to 1.09 Å and 2 C at 1.37 to 1.41 Å (C–C–C 119 to 123°)", "C2": "2 C at 1.41 Å (120° apart) and 1 S at 1.79 Å", "C3, C4 and C5": "3 C at 1.39 to 1.50 Å", "C6, C10, C11 and C14": "3 H at 1.09 to 1.10 Å and 1 C at 1.49 to 1.50 Å", "C7": "2 N at 1.33 and 1.37 Å and 1 C at 1.41 Å", "C8": "1 N at 1.36 Å and 2 C at 1.37 and 1.49 Å", "H1, H2, H4, H5, H6, H7, H8, H9, H10, H11, H12, H13, H14, H15, H16, H17 and H18": "1 C at 1.08 to 1.10 Å", "H3": "1 N at 1.03 Å, facing 1 O at 1.91 Å (N–H···O 154°)", "O1 and O2": "1 S at 1.45 to 1.46 Å", "N1": "1 C at 1.33 Å and 1 S at 1.59 Å (C–N–S 123°)", "N2": "1 H at 1.03 Å and 2 C at 1.36 and 1.37 Å (C–N–C 125°)", "S": "2 O at 1.45 and 1.46 Å, 1 N at 1.59 Å and 1 C at 1.79 Å"}, "lowest_mixture_of_other_formulas": [{"formula": "C", "share_of_atoms": 0.355}, {"formula": "(NH4)2S", "space_group": "Fm-3m", "share_of_atoms": 0.289, "formation_energy_eV_per_atom": -0.377, "structure_is_from": "OQMD"}, {"formula": "CH4", "space_group": "I-43m", "share_of_atoms": 0.197, "formation_energy_eV_per_atom": -0.258, "structure_is_from": "the Materials Project"}, {"formula": "H2O", "space_group": "R-3", "share_of_atoms": 0.158, "formation_energy_eV_per_atom": -1.067, "structure_is_from": "the Materials Project"}], "energy_above_that_mixture_meV_per_atom": 171}, "structure": {"cell": {"a": 7.909, "b": 7.891, "c": 11.789, "alpha": 86.65, "beta": 80.67, "gamma": 66.58}, "sites": [["C", "2i", 0.0457, 0.2266, 0.0033], ["C", "2i", 0.0592, 0.3771, 0.8206], ["C", "2i", 0.1328, 0.5776, 0.1768], ["C", "2i", 0.1504, 0.2792, 0.912], ["C", "2i", 0.1424, 0.7343, 0.9929], ["C", "2i", 0.1719, 0.9429, 0.3199], ["C", "2i", 0.2175, 0.1887, 0.5674], ["C", "2i", 0.2242, 0.9666, 0.4317], ["C", "2i", 0.2282, 0.6365, 0.084], ["C", "2i", 0.2451, 0.4647, 0.2663], ["C", "2i", 0.2509, 0.7889, 0.8921], ["C", "2i", 0.3229, 0.0396, 0.6331], ["C", "2i", 0.3234, 0.8221, 0.4966], ["C", "2i", 0.3517, 0.2295, 0.9217], ["C", "2i", 0.3714, 0.861, 0.5982], ["H", "2i", 0.0208, -0.0074, 0.3245], ["H", "2i", 0.1147, 0.152, 0.0742], ["H", "2i", 0.0883, 0.2473, 0.4234], ["H", "2i", 0.1723, 0.4987, 0.354], ["H", "2i", 0.1607, 0.907, 0.8477], ["H", "2i", 0.2368, 0.7983, 0.2948], ["H", "2i", 0.2174, 0.0242, 0.2531], ["H", "2i", 0.2797, 0.3178, 0.2527], ["H", "2i", 0.3172, 0.6748, 0.8302], ["H", "2i", 0.3642, 0.0694, 0.71], ["H", "2i", 0.3662, 0.682, 0.4672], ["H", "2i", 0.3754, 0.603, 0.0832], ["H", "2i", 0.3752, 0.4849, 0.2582], ["H", "2i", 0.3602, 0.8228, 0.9184], ["H", "2i", 0.3804, 0.1602, 1.0034], ["H", "2i", 0.3829, 0.3522, 0.9188], ["H", "2i", 0.4485, 0.1394, 0.8523], ["H", "2i", 0.4498, 0.7474, 0.6496], ["O", "2i", 0.0696, 0.653, 0.6915], ["O", "2i", 0.3694, 0.4019, 0.7136], ["N", "2i", 0.1531, 0.3699, 0.5864], ["N", "2i", 0.1719, 0.1418, 0.4698], ["S", "2i", 0.1762, 0.4552, 0.6992]], "relaxed_in": "r²SCAN+rVV10", "before_relaxation": {"source": "a measured one from the Crystallography Open Database", "space_group": "P-1", "cell": {"a": 7.975, "b": 8.145, "c": 11.778, "alpha": 86.83, "beta": 81.6, "gamma": 67.12}, "sites": [["C", "2i", 0.036, 0.2337, 0.0019], ["C", "2i", 0.0535, 0.3763, 0.8186], ["C", "2i", 0.1358, 0.58, 0.1811], ["C", "2i", 0.1415, 0.2828, 0.9124], ["C", "2i", 0.1491, 0.7289, 0.9967], ["C", "2i", 0.168, 0.9526, 0.3173], ["C", "2i", 0.2133, 0.1898, 0.5673], ["C", "2i", 0.2215, 0.9743, 0.4304], ["C", "2i", 0.2314, 0.6356, 0.0896], ["C", "2i", 0.245, 0.4724, 0.2738], ["C", "2i", 0.2579, 0.7826, 0.8968], ["C", "2i", 0.318, 0.046, 0.6333], ["C", "2i", 0.3203, 0.8363, 0.4952], ["C", "2i", 0.3413, 0.2338, 0.9251], ["C", "2i", 0.3675, 0.8742, 0.5977], ["H", "2i", 0.0338, 0.002, 0.3222], ["H", "2i", 0.0938, 0.1715, 0.0652], ["H", "2i", 0.098, 0.228, 0.43], ["H", "2i", 0.1731, 0.511, 0.3493], ["H", "2i", 0.1801, 0.897, 0.8664], ["H", "2i", 0.2163, 0.8258, 0.2976], ["H", "2i", 0.2189, 0.016, 0.2578], ["H", "2i", 0.2725, 0.3456, 0.263], ["H", "2i", 0.3002, 0.6915, 0.8367], ["H", "2i", 0.3538, 0.0686, 0.7024], ["H", "2i", 0.3564, 0.7166, 0.4713], ["H", "2i", 0.3583, 0.6089, 0.0904], ["H", "2i", 0.3601, 0.491, 0.2691], ["H", "2i", 0.3643, 0.7943, 0.9225], ["H", "2i", 0.3674, 0.1709, 0.9978], ["H", "2i", 0.3666, 0.3424, 0.9244], ["H", "2i", 0.4193, 0.1565, 0.8612], ["H", "2i", 0.4355, 0.7787, 0.6436], ["O", "2i", 0.0723, 0.6391, 0.6886], ["O", "2i", 0.3627, 0.3954, 0.7148], ["N", "2i", 0.1475, 0.3654, 0.5857], ["N", "2i", 0.1682, 0.1443, 0.4691], ["S", "2i", 0.173, 0.4486, 0.6982]]}}, "measured": ["Measured at 100 K: a = 7.975 Å, b = 8.145 Å, c = 11.778 Å, α = 86.83°, β = 81.60° and γ = 67.12° (Pan and Englert, Acta Crystallographica C, 2013; COD 2019215). The relaxed volume is 4.5% smaller. In the measured cell, the relaxed fractional coordinates put every atom but H within 0.12 Å of its measured place, and every H within 0.28 Å. A measured place of H is often rough, above all where it was found with X-rays, which hardly see H and put it too near the atom that it is bonded to."], "notes_on_the_results": {"notes": ["DFT reaches this structure both by itself and after a learned potential has taken the relaxation's first steps. No distortion of lower symmetry was looked for, except any that an order of spins or orbitals brings, so the crystal may be unstable against one.", "The strongest bonds, judged by their lengths, form separate C₁₅H₁₈O₂N₂S groups, and the shortest contact between those is H–O at 1.91 Å. Between atoms other than H it is O–N at 2.87 Å.", "No moments survive from a start with parallel spins.", "The band gap is indirect, from the zone-boundary point k = (0.5, 0.5, 0) to the zone-boundary point k = (0.5, 0, 0). The least direct gap lies at the zone-boundary point k = (0.5, 0.5, 0). Here k is in the reciprocal axes of the conventional cell."]}, "run_times": {"relaxation_and_ground_state": ["The learned potential PET-MAD, first guess at the structure, which DFT may not use (76 atoms): 67 s on 4 vCPUs (AMD EPYC).", "r²SCAN+rVV10 single point, 2 runs (76 atoms, 18 k-points, spin-polarised): 16 to 18 s each on 16 vCPUs (AMD EPYC).", "r²SCAN+rVV10 relaxation, 4 runs (76 atoms): from 11 s (18 k-points, 2 steps) to 48 s (18 k-points, 16 steps) on 16 vCPUs, summing to 2.0 min.", "r²SCAN+rVV10 single point with band energies, 2 runs (76 atoms, 18 k-points): 18 s (bands at 59 k-points) and 24 s (bands at 96 k-points) on 16 vCPUs (AMD EPYC).", "Together these used 57 vCPU-minutes."]}}